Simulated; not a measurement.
{"what": "The passage of one Ir atom through graphene with no defect, at 2% biaxial tension.", "series": ["Metals through graphene with no defect, at 2% biaxial tension (the metal changes)", "Ir through graphene with no defect, under biaxial tension (the strain changes)"], "method": "Plane-wave PAW DFT in our DFT code, with a smooth cutoff about 570 eV, Gaussian smearing of 0.05 eV, a dipole correction and a search for lower electronic states at each minimum and top. Structures, and every value that names no other method, are from r²SCAN+rVV10 on a shifted 2×2 k-mesh, at its own lattice constant. The values of HSE06+rVV10, rev-vdW-DF2, RPBE are single points at those structures, and not their own minima or saddles. HSE06's rVV10 has our DFT code's own fitted damping. RPBE has no dispersion. Each value under energies includes the change that r²SCAN+rVV10 gave on a shifted 4×4 k-mesh. The periodic cell is neutral, with one guest, and the sheet free-standing, with no substrate, metal film or field. Energies are static, with no zero-point or thermal terms, and with collinear spin and no spin–orbit coupling.", "search": "The learned potential PET-MAD-S 1.6 proposed the structures: it dropped the atom on up to ten spots of each face (or of one, where they're alike) and put it at 16 random places in the sheet, all within 2.3 Å of the cell's middle, and relaxed 5 ways through, of which 1 had its minima relaxed in DFT. The minima and tops given here were then relaxed in r²SCAN+rVV10, with every atom free and the cell fixed, the tops by a climbing elastic band. The atom was also dropped on any of the usual sites that those lacked in r²SCAN+rVV10 itself. The path is the lowest over all those hops, which may be joined through copies by symmetry. Hops that looked far lower than the highest weren't climbed. No path was tried on which the atom stays behind in place of one of the sheet's, so a lower route may exist.", "lab_check": "The barriers are unchecked, as we found no measured one for a metal's passage through a known opening. Against related measurements, mostly on supported sheets or bulk crystals, r²SCAN+rVV10 missed two of our marks. Taking a top under the free atom's energy plus 0.3 eV as passable, it gave 4 of 5 reported outcomes (3 of them inferred with DFT's help), but not the only one that was blocked, Au at bilayer silica. For K on graphene it gave a binding 46% (0.46 eV) stronger, and a height just over 7% lower, than those on graphite, against marks of 25% and 7%. It met our marks on 6 bond lengths in graphene's holes (1.2% off on average; 4 are EXAFS fits of N-doped carbon powders) and on adatoms' sites and magnetism (5 of 6 right, but not Co's site).", "known_errors": "The search can miss a lower path or minimum. A second one, with other random starts and twice the effort, moved 5 of 58 random cases' barriers by over 0.1 eV: one down by 0.4 eV (53%), and four up by 8 to 14%. Another learned potential led DFT to a barrier over 0.1 eV lower in 2 of 27 (by 4 to 5%), and to such a deeper minimum in 1 of 28 (by 7% of its binding). Cells about twice as large moved 10 barriers by 0.05 eV on average (1.5% of their mean, but 45% of the smallest), and their binding energies by up to 7%, though the cases that depend most on the k-mesh weren't among them. In 4 cases VASP, on the same structures, differed by up to 0.02 eV in the barrier (at most 8%) and up to 0.13 eV in the binding energy (29% of that one).", "definitions": "A minimum counts if the guest has pulled none of the sheet's atoms from its place, or else only where no other was found. A landing is the lowest such one that an atom dropped from that side relaxed into, which can lie within the sheet, or at which the proposed paths stopped at over 0.5 Å from the middle on that side, if the way from there has the same top. A barrier is the path's top over that landing, so it leaves out the energy to get away again afterwards. The binding energy is the free atom's and the empty sheet's, less that of the deepest minimum that counts, which needn't lie on the path. A height is over the sheet's middle plane, as that lies about the atom. The solid metal is fcc Ir.", "empty_sheet": {"cell": "C72", "unstrained_lattice_constant_A": 2.455, "faces_are_alike": true, "widest_straight_channel_radius_to_the_nuclei_A": 1.45, "buckling_A": 0.0, "cell_moment_muB": {"r²SCAN+rVV10": 0.0, "HSE06+rVV10": 0.0, "rev-vdW-DF2": 0.0, "RPBE": 0.0}, "work_function_of_the_upper_face_eV": 4.44}, "free_atom_moment_muB": {"r²SCAN+rVV10": 3.0, "HSE06+rVV10": 3.0, "rev-vdW-DF2": 3.0, "RPBE": 3.0}, "energies": {"barrier_from_above_eV": {"r²SCAN+rVV10": 6.82, "HSE06+rVV10": 7.44, "rev-vdW-DF2": 6.62, "RPBE": 6.69}, "binding_energy_eV": {"r²SCAN+rVV10": 1.36, "HSE06+rVV10": 1.35, "rev-vdW-DF2": 1.65, "RPBE": 0.77}, "top_over_the_free_atom_eV": {"r²SCAN+rVV10": 5.47, "HSE06+rVV10": 6.09, "rev-vdW-DF2": 4.97, "RPBE": 5.92}, "deepest_minimum_over_the_solid_metal_eV": {"r²SCAN+rVV10": 6.23}, "top_over_the_solid_metal_eV": {"r²SCAN+rVV10": 13.05}}, "agreement": {"barrier_from_above": "The 4 functionals span 0.82 eV (12% of r²SCAN+rVV10's value), and agree on the sign.", "binding_energy": "The 4 functionals span 0.88 eV (65% of r²SCAN+rVV10's value), and agree on the sign.", "top_over_the_free_atom": "The 4 functionals span 1.12 eV (20% of r²SCAN+rVV10's value), and agree on the sign."}, "rates": {"about": "log₁₀ of the passages a second of an atom at the upper landing, by Arrhenius's law with an assumed, and not calculated, attempt frequency of 10¹³ per second. It leaves out getting away on the far side, and the atom's leaving by easier ways.", "at_100_C": {"r²SCAN+rVV10": -79.1, "HSE06+rVV10": -87.5, "rev-vdW-DF2": -76.4, "RPBE": -77.4, "spread_in_decades": 11.1}, "at_400_C": {"r²SCAN+rVV10": -38.1, "HSE06+rVV10": -42.7, "rev-vdW-DF2": -36.6, "RPBE": -37.1, "spread_in_decades": 6.1}}, "landing_from_above": {"height_A": 2.0, "nearest_neighbours_A": {"C": [2.06, 2.06]}, "guest_hirshfeld_moment_muB": 1.02, "guest_bader_charge_e": 0.12, "largest_move_of_a_sheet_atom_A": 0.17, "cell_moment_muB": {"r²SCAN+rVV10": 1.0, "HSE06+rVV10": 1.0, "rev-vdW-DF2": 1.0, "RPBE": 1.0}, "work_function_of_the_upper_face_eV": 4.27}, "top_of_the_path": {"height_A": -0.38, "nearest_neighbours_A": {"C": [1.92, 1.93, 1.97, 2.02, 2.34]}, "guest_hirshfeld_moment_muB": 0.11, "guest_bader_charge_e": 0.71, "sheet_bonds_opened": ["C–C from 1.45 to 3.31 Å", "C–C from 1.45 to 3.00 Å"], "largest_move_of_a_sheet_atom_A": 2.04, "cell_moment_muB": {"r²SCAN+rVV10": 1.0, "HSE06+rVV10": 1.0, "rev-vdW-DF2": 1.0, "RPBE": 1.0}, "work_function_of_the_upper_face_eV": 4.52, "energy_of_bending_the_sheet_alone_eV": 13.56}, "path": {"about": "From above to below, in r²SCAN+rVV10, without the finer mesh. Energies count from the landing from above, and the images' include the smearing's entropy.", "steps": [{"minimum_eV": 0.0, "height_A": 2.0, "nearest_neighbours_A": {"C": [2.06, 2.06]}}, {"hop": "climbed", "top_eV": 4.95, "images_height_A": [2.0, 1.84, 1.59, 1.34, 1.05], "images_eV": [0.0, 0.24, 1.94, 4.95, 4.88], "images_cell_moment_muB": [1.0, 1.0, 1.0, 1.0, 1.0]}, {"minimum_eV": 4.88, "height_A": 1.05, "nearest_neighbours_A": {"C": [1.98, 1.99, 2.08, 2.08, 2.34, 2.35]}}, {"hop": "climbed", "top_eV": 6.83, "images_height_A": [1.05, 0.63, -0.38, -0.91, -1.07], "images_eV": [4.88, 5.28, 6.83, 4.66, 4.49], "images_cell_moment_muB": [1.0, 1.0, 1.0, 1.0, 1.0]}, {"minimum_eV": 4.49, "height_A": -1.07, "nearest_neighbours_A": {"C": [1.92, 1.92, 1.95, 1.95, 2.35, 2.35]}}, {"hop": "climbed", "top_eV": 4.88, "images_height_A": [-1.07, -1.42, -1.73, -1.91, -1.96, -2.0], "images_eV": [4.49, 4.88, 2.9, 0.49, 0.13, 0.0], "images_cell_moment_muB": [1.0, 1.0, 1.0, 1.0, 1.0, 1.0]}, {"minimum_eV": 0.0, "height_A": -2.0, "nearest_neighbours_A": {"C": [2.06, 2.06]}}]}, "structures": {"about": "Cartesian positions in Å, from r²SCAN+rVV10, of the guest and of 24 of the sheet's atoms about its way.", "cell": [[15.023, 0.0, 0.0], [-7.512, 13.01, 0.0], [0.0, 0.0, 14.0]], "empty": ["C 0.00 1.45 0.00", "C 1.25 0.72 0.00", "C -1.25 3.61 0.00", "C 0.00 2.89 0.00", "C 2.50 -2.89 0.00", "C 1.25 -0.72 0.00", "C 2.50 -1.45 0.00", "C 2.50 1.45 0.00", "C 3.76 0.72 0.00", "C 1.25 3.61 0.00", "C 2.50 2.89 0.00", "C 3.76 -0.72 0.00", "C -3.76 0.72 0.00", "C -2.50 -2.89 0.00", "C -1.25 -3.61 0.00", "C -3.76 -0.72 0.00", "C -2.50 -1.45 0.00", "C -2.50 1.45 0.00", "C -1.25 0.72 0.00", "C -2.50 2.89 0.00", "C 0.00 -2.89 0.00", "C 1.25 -3.61 0.00", "C -1.25 -0.72 0.00", "C 0.00 -1.45 0.00"], "landing_from_above": ["Ir -1.23 0.00 2.09", "C 0.03 1.46 0.06", "C 1.26 0.73 0.01", "C -1.25 3.62 0.02", "C 0.01 2.90 0.02", "C 2.51 -2.89 -0.01", "C 1.26 -0.73 0.01", "C 2.51 -1.45 -0.02", "C 2.51 1.45 -0.02", "C 3.76 0.72 -0.02", "C 1.26 3.62 0.00", "C 2.51 2.89 -0.01", "C 3.76 -0.72 -0.02", "C -3.76 0.73 0.01", "C -2.51 -2.90 0.02", "C -1.25 -3.62 0.02", "C -3.76 -0.73 0.01", "C -2.53 -1.46 0.06", "C -2.53 1.46 0.06", "C -1.25 0.74 0.17", "C -2.51 2.90 0.02", "C 0.01 -2.90 0.02", "C 1.26 -3.62 0.00", "C -1.25 -0.74 0.17", "C 0.03 -1.46 0.06"], "top_of_the_path": ["Ir -0.66 0.16 -0.73", "C 0.22 1.53 0.30", "C 1.41 0.77 0.36", "C -1.22 3.57 -0.07", "C 0.08 2.91 0.16", "C 2.55 -2.89 0.11", "C 1.37 -0.72 0.25", "C 2.60 -1.45 0.17", "C 2.63 1.48 0.27", "C 3.85 0.74 0.22", "C 1.32 3.64 0.20", "C 2.58 2.92 0.23", "C 3.83 -0.72 0.19", "C -3.84 0.68 -0.17", "C -2.54 -2.90 -0.32", "C -1.25 -3.57 -0.18", "C -3.89 -0.75 -0.20", "C -2.78 -1.50 -0.73", "C -2.64 1.40 -0.63", "C -2.18 0.64 -1.82", "C -2.48 2.86 -0.28", "C 0.04 -2.85 -0.02", "C 1.29 -3.60 0.06", "C -2.14 -0.78 -1.74", "C 0.15 -1.44 0.09"]}, "run_times": ["relaxation with r²SCAN+rVV10 in our DFT code (2 atoms): 4 s on 8 vCPUs (AMD EPYC).", "starting structures, relaxed by the learned potential PET-MAD-S 1.6 (72 atoms): 87 s on 4 vCPUs (AMD EPYC).", "r²SCAN+rVV10 relaxations in our DFT code, with searches for lower electronic states, 11 runs (72 to 73 atoms): 101 to 847 s each on 16 vCPUs (AMD EPYC, Intel Xeon).", "a search for resting places and paths, by the learned potential PET-MAD-S 1.6 (73 atoms): 1,632 s on 8 vCPUs (AMD EPYC).", "r²SCAN+rVV10 climbing elastic band in our DFT code, with a search for lower electronic states at its top, 3 runs (73 atoms): 1,175 to 1,964 s each on 16 vCPUs (AMD EPYC).", "single points in our DFT code, with searches for lower electronic states, by r²SCAN+rVV10, rev-vdW-DF2, RPBE, 4 runs (1 to 73 atoms): 139 to 1,030 s each on 16 vCPUs (AMD EPYC).", "HSE06+rVV10 single point in our DFT code, started from r²SCAN+rVV10's, with searches for lower electronic states, 4 runs (1 to 73 atoms): 28 to 52 s each on one H200.", "single points in our DFT code, with searches for lower electronic states, by r²SCAN+rVV10 (72 atoms): 210 s on 16 vCPUs (AMD EPYC).", "r²SCAN+rVV10 relaxation of the solid metal in our DFT code (1 atoms): 9 s on 8 vCPUs (AMD EPYC)."]}